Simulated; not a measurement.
{"formula": "IrPtP", "space_group": "P2_1/c", "property": "optical response and colour of a metal", "method": {"name": "r²SCAN", "program": "dft", "known_error": "In our tests on 21 metals, its reflectance near 633 nm missed the measured one by 4 percentage points in the median, but by 19 to 28 in copper, TiN and AuAl₂, and in an earlier test by 38 in VN."}, "notes": ["The spectrum is that of independent particles, without local fields or spin–orbit coupling. The free electrons' damping isn't calculated, but taken as 0.1 eV. The transitions between bands are smeared by 0.1 eV, and their lifetimes, which would smooth peaks and dips, are left out.", "A reflectance is a flat surface's at normal incidence, and the colour is that of its mirror reflection in daylight. They and ε are means over polarisations. The film is free-standing and has that mean ε, and the sunlight is AM1.5G. The sphere is far smaller than the wavelength, and a value for a range is a mean over photon energy.", "The lowest plasmon is taken as the first energy at which ε₁ rises through zero with an ε₂ under 2, or under 5 if that zero is sharp."], "structure": {"cell": {"a": 5.989, "b": 5.684, "c": 5.419, "beta": 94.38}, "sites": [["Ir", "4e", 0.2249, 0.1564, 0.1979], ["Pt", "4e", 0.3656, 0.6912, 0.0223], ["P", "4e", 0.1392, 0.5305, 0.3138]], "relaxed_in": "r²SCAN", "starting_structure": "a calculated one from the Alexandria database"}, "values": {"unscreened_plasma_energy_of_free_electrons_eV": 2.59, "least_unscreened_plasma_energy_over_polarisations_eV": 2.47, "polarisation_of_plasmon_and_onset": "in the direction in which the crystal conducts best", "lowest_plasmon_eV": null, "interband_onset_eV": null, "reflectance_percent": {"450 nm": 58, "550 nm": 59, "633 nm": 58, "650 nm": 58}, "permittivity_at_633_nm": {"ε1": 6.0, "ε2": 31}, "interband_ε2": {"0.5 eV": 49, "0.75 eV": 33, "1 eV": 31, "1.25 eV": 39, "1.5 eV": 37, "2 eV": 31, "3 eV": 19, "5 eV": 9.2}, "colour_CIELAB": {"L*": 81, "a*": 0, "b*": 1, "C*": 1}, "sunlight_absorbed_by_an_opaque_piece_percent": 42, "daylight_through_a_10_nm_film_percent": 15, "width_of_hyperbolic_range_eV": 0.0, "absorption_of_a_small_sphere_in_water_um2_per_um3": {"400 to 700 nm": 10, "700 to 1350 nm": 3.0}, "mean_interband_ε2_from_800_to_2500_nm": 36}, "ground_state": {"method": "r²SCAN", "program": "dft", "energy_above_hull_meV_per_atom": 55, "magnetic_order": "none"}, "notes_on_the_results": {"notes": ["The free electrons' plasma energy is 2.59 eV (2.8 at 46° from c, 2.5 at 42° from a and 2.5 along b). The plasmon is given for light polarised in the direction in which the crystal conducts best. That polarisation's ε₁ first rises through zero at 0.51 eV, but with an ε₂ of 41 that is too damped to count as a plasmon. That polarisation has no plasmon up to 24 eV.", "Up to 8 eV, the mean ε₂ of the transitions between bands has a local peak of 40 at 1.3 eV. For light polarised in the direction in which the crystal conducts best, the ε₂ of the transitions between bands is already over 1 at 0.3 eV, the lowest energy that is looked at, so no onset is given.", "At 633 nm, by axis, ε is −2.0 + 34i at 23° from c, 9.9 + 34i along b and 10 + 26i at 28° from a. Depending on the polarisation, the reflectance runs from 54 to 63%, a contrast of 9 points.", "The absorption of a small sphere of it in water has no strong, clear peak between 0.5 and 5 eV, but rises to 54 μm² per μm³ by 5 eV. The sphere's plasmon needs ε₁ near −3.5 and a small ε₂.", "From 4.02 eV to 6.87 eV, ε₁ is negative for one polarisation and positive for another, and that is the widest of several such stretches. But to count as hyperbolic it has to be larger in size than ε₂ in both, and no such range is 0.05 eV wide. Within that stretch it comes nearest at 5.80 eV, where ε is −1.8 + 8.2i along b and 1.5 + 7.8i at 34° from a."]}, "run_times": {"this_property": ["r²SCAN single point with independent-particle optics (12 atoms, 320 k-points, 80-point k-mesh for the optics, 178 bands, k·p interpolation between the k-points): 45 s on 16 vCPUs (AMD EPYC)."]}}